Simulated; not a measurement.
{"formula": "KAuAsS3", "space_group": "C2/m", "property": "band gap", "method": {"name": "HSE06, without phonons or spin–orbit coupling, but for the values that name the coupling", "program": "dft", "known_error": "In our tests on 150 semiconductors to which it gave 1 to 4 eV, HSE06 missed the measured gap by 0.3 eV on average, and was up to about 1 eV too narrow in ionic ones."}, "notes": ["HSE06's band edges were sought on its k-mesh, at points where the ground state's bands lie at or near their edges, and where its own levels pointed to a narrower gap. So a place that symmetry doesn't fix is usually taken from those bands, and is only rough.", "The change that spin–orbit coupling makes to the gap is from HSE06 made self-consistent with it.", "In our tests on 16 gaps under 4 eV, HSE06 with the coupling was 0.2 eV narrower than measured on average, and it can be 1 eV narrower in an ionic crystal.", "Coordinates of k are in the reciprocal axes of the conventional cell."], "values": {"band_gap_eV": 1.84, "gap_type": "indirect", "valence_top_at": "zone-boundary point k = (1, 0, −0.5)", "conduction_bottom_at": "near k = (0.32, 0, −0.49)", "least_direct_gap_eV": 2.14, "least_direct_gap_at": "near k = (0.32, 0, −0.42)", "band_gap_with_spin_orbit_eV": 1.77, "least_direct_gap_with_spin_orbit_eV": 2.09}, "structure": {"cell": {"a": 12.03, "b": 6.995, "c": 8.074, "beta": 116.7}, "sites": [["K", "4i", 0.2028, 0, 0.7337], ["Au", "4g", 0, 0.2291, 0], ["As", "4i", 0.4721, 0, 0.3333], ["S", "4i", 0.2774, 0, 0.1757], ["S", "8j", 0.0699, 0.2412, 0.3158]], "relaxed_in": "r²SCAN+rVV10", "starting_structure": "a calculated one from the Alexandria database"}, "ground_state": {"method": "r²SCAN+rVV10", "program": "dft", "energy_above_hull_meV_per_atom": 31, "band_gap_eV": 1.23, "band_gap_with_spin_orbit_eV": 1.16, "magnetic_order": "none"}, "run_times": {"this_property": ["HSE06 single point with band energies, 2 runs (12 atoms): 9 s (16 k-points, bands at 3 k-points) and 19 s (48 k-points, bands at 4 k-points) on 16 vCPUs (Intel Xeon).", "HSE06+SOC single point with band energies (12 atoms, 16 k-points, bands at 3 k-points): 80 s on 16 vCPUs (Intel Xeon).", "Together these used 29 vCPU-minutes."]}}